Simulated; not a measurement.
{"formula": "KNiScF6", "space_group": "Imma", "property": "refractive index and optical absorption", "method": {"name": "r²SCAN+U by independent particles, moved to HSE06's gap, without excitons, local fields, phonons or spin–orbit coupling", "program": "dft", "known_error": "We have no test on magnets, and in our tests on 54 other crystals with direct gaps over 1.2 eV, it missed the refractive index measured below the gap by 3% on average."}, "notes": ["In a magnet one shift for all transitions is crude, and those within an ion's own shell, which colour many such crystals, are missing.", "The onsets share the error of HSE06's gap. In our tests on 44 magnetic insulators of 3d metals, HSE06 missed the measured gap, mostly an edge of absorption, by 0.7 eV on average, and was usually too wide.", "The remaining notes are on the crystal's structure and ground state.", "In our tests on five chlorides and bromides, the gap in r²SCAN with a U was up to 1.5 eV too narrow. We have tested no fluoride, whose gap may be several eV too narrow.", "r²SCAN+U can choose the wrong magnetic order, or give one to a crystal that really has none."], "structure": {"cell": {"a": 7.273, "b": 7.599, "c": 10.586}, "sites": [["K", "4e", 0, 0.25, 0.5605], ["Ni", "4c", 0.25, 0.25, 0.25], ["Sc", "4a", 0, 0, 0], ["F", "4e", 0, 0.25, 0.3162], ["F", "4e", 0, 0.25, 0.9307], ["F", "16j", 0.203, 0.0611, 0.1195]], "relaxed_in": "r²SCAN+U (U = 2.4 eV on Ni)", "starting_structure": "a calculated one from the Alexandria database"}, "values": {"refractive_index_at_long_wavelengths": 1.43, "electronic_permittivity": 2.04, "refractive_index_at_589_nm": 1.44, "refractive_index_at_589_nm_by_polarisation": {"along a": 1.45, "along b": 1.42, "along c": 1.44}, "birefringence_at_long_wavelengths": 0.025, "birefringence_at_589_nm": 0.027, "abbe_number": 70, "onset_of_direct_absorption_at_1_per_μm_eV": 6.52, "onset_above_band_gap_eV": 0.48, "onset_of_direct_absorption_at_10_per_μm_eV": 8.57, "direct_absorption_at_589_nm_per_μm": 0, "efficiency_of_an_ideal_solar_cell_0.5_μm_thick_by_direct_absorption_percent": 0.0}, "ground_state": {"method": "r²SCAN+U", "program": "dft", "energy_above_hull_meV_per_atom": 61, "magnetic_order": "antiferromagnetic"}, "notes_on_the_results": {"notes": ["Every transition is moved up by 1.10 eV, which makes the least direct gap 6.04 eV, as in HSE06. That is also its band gap.", "The transition across r²SCAN+U's least direct gap, at Γ, is forbidden or nearly so: its Kane energy 2|p|²/m is under 0.01 eV. The first transition at that point whose mean Kane energy is 1 eV or more lies 2.53 eV higher.", "Direct absorption that is under 1 per μm, but can still matter in a thick piece, begins at the least direct gap of 6.04 eV.", "Some polarisation reaches 1 per μm at 6.47 eV, and at 6.97 eV all of them do, a spread of 0.50 eV. By axis, it is first reached at 6.47 eV along a, 6.97 eV along b and 6.56 eV along c.", "Up to 13 eV, the mean ε₂, smoothed by 0.1 eV, has peaks of 2.0 at 10.0 eV and 1.5 at 12.4 eV."]}, "run_times": {"this_property": ["HSE06 single point with band energies (18 atoms, 3×3×3 k-mesh, bands at 4 k-points, spin-polarised): 59 s on 16 vCPUs (Intel Xeon).", "r²SCAN+U single point with independent-particle optics (18 atoms, 5×5×5 k-mesh, 160 bands, k·p interpolation between the k-points, spin-polarised): 66 s on 16 vCPUs (Intel Xeon).", "r²SCAN+U single point with independent-particle optics (18 atoms, 5×5×5 k-mesh, 1 k-point for the optics, 57 empty bands, spin-polarised): 66 s on 16 vCPUs (Intel Xeon).", "Together these used 51 vCPU-minutes."]}}